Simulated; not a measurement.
{"formula": "HfSiO4", "space_group": "I4_1/amd", "property": "a dopant's or impurity's charge states, levels and formation energy", "of": {"defect": "Cu on Hf's site"}, "series": ["Guests on Hf's site in HfSiO4 (I4_1/amd)", "Cu on Hf's site in different crystals"], "results": {"r²SCAN": {"method": {"name": "r²SCAN supercell at one k-point, searched from several starting structures in PBEsol, corrected for its size, and set against HSE06's band edges, with the energies of the states that are stable or nearly so from a larger supercell of 252 atoms", "program": "VASP 6.6.1 for the supercells and the alignment of the band edges, and our DFT code for the host's permittivities, gap in HSE06 and competing phases, with our own scripts for the search, the relaxations and the size correction", "known_error": "As it's run here, against 45 measured levels of 3d metals on a site (19 in Si or Ge), this method was 0.21 eV off on average, or 17% of the gap (101% at worst), and mostly too high, where guessing mid-gap is 24% off. Any that it didn't find in the gap (8) count as at its edge. That missed our pass mark, since it often mistook the change from one guest to another. As it's run here, 30 levels of 3d metals were 0.19 eV from measured ones on average, or 22% of their mean depth, and mostly too high. Any that it didn't find in the gap (1) count as at its edge. The tests of the method as it's run here weren't blind: the calculation, and our rules for which values count, were refined after results on those cases had been seen, though nothing was fitted to them. With earlier builds and no larger supercell, a blind test passed our mark on 28 levels of Ti to Cu, nearly all in tetrahedral semiconductors, whose depths were 0.18 eV from measured ones on average (21% of the mean depth), though both in gaps of over 3.5 eV were 0.8 eV too high. Formation energies were checked only for 8 interstitial 3d metals in Si, and were 0.43 eV (16%) from measured ones on average, and mostly too low.", "formation_energies": "They are VASP's, all lowered by 0.22 eV, which is our DFT code's difference from it on single points at a charge of −2, each with its own elements. That is because VASP's PAW files here are lighter. At a charge of +1 the shifted energy still lies about 0.17 eV above our DFT code's."}, "values": {"host_band_gap_in_HSE06_eV": 7.25, "stable_charges": [1, 0, -1, -2, -3], "transition_levels": [{"charges": "+1/0", "above_valence_band_eV": null, "below_conduction_band_eV": null}, {"charges": "0/-1", "above_valence_band_eV": null, "below_conduction_band_eV": null}, {"charges": "-1/-2", "above_valence_band_eV": 2.13, "below_conduction_band_eV": 5.11}, {"charges": "-2/-3", "above_valence_band_eV": 5.1, "below_conduction_band_eV": 2.14}], "formation_energy_with_fermi_level_at_valence_band_top_eV": {"+1": 4.25, "0": null, "-1": 6.06, "-2": 8.19, "-3": 13.29}, "formation_energy_with_fermi_level_in_mid_gap_eV": 0.95, "growth_for_these_energies": {"favours_the_defect": "most", "chemical_potentials_from_elements_at_0_K_eV": {"Cu": -0.47, "Hf": -9.45}, "in_equilibrium_with": ["O₂ gas at 1000 K and 1 bar", "solid CuO from the Materials Project", "solid SiO₂ from the Materials Project"]}, "unpaired_electrons": {"+1": 2, "0": 3, "-1": 2, "-2": 1, "-3": 0}, "capture_of_a_carrier": {"charge_before": -3, "captures": "hole", "zero_phonon_line_eV": 5.1, "relaxation_energy_eV": 0.87, "mean_phonon_energy_meV": 79, "huang_rhys_factor": 11.0, "emission_peak_if_radiative_eV": 4.24, "emission_width_at_300_K_eV": 0.65}, "further_charges_may_be_stable": true}, "bader_charges": {"method": "Bader's partition of r²SCAN's density in our DFT code, on VASP's structures and spins, in units of e. They are usually much smaller than formal charges.", "by_the_cell's_charge": {"+1": {"guest": 1.55, "atom_that_it_replaces": 2.81, "nearest_neighbours": [{"element": "O", "count": 6, "mean_charge": -1.33, "in_the_perfect_crystal": -1.53}]}, "0": {"guest": 1.54, "atom_that_it_replaces": 2.81, "nearest_neighbours": [{"element": "O", "count": 6, "mean_charge": -1.43, "in_the_perfect_crystal": -1.53}]}, "−1": {"guest": 1.55, "atom_that_it_replaces": 2.81, "nearest_neighbours": [{"element": "O", "count": 6, "mean_charge": -1.45, "in_the_perfect_crystal": -1.53}]}, "−2": {"guest": 1.37, "atom_that_it_replaces": 2.81, "nearest_neighbours": [{"element": "O", "count": 6, "mean_charge": -1.52, "in_the_perfect_crystal": -1.53}]}, "−3": {"guest": 0.82, "atom_that_it_replaces": 2.81, "nearest_neighbours": [{"element": "O", "count": 8, "mean_charge": -1.54, "in_the_perfect_crystal": -1.53}]}}}, "second_code": {"method": "Our DFT code repeated the stable states in r²SCAN as single points on VASP's structures and spins, with its own PAW files and its own energies of the elements. It then searched each for a lower electronic state, with the spin free and the atoms held. The structures, the band edges, any change in a larger supercell and any hydrogen-like estimate are taken from the first calculation, so those aren't checked.", "levels_above_valence_band": {"(−1/−2)": {"VASP_eV": 2.13, "dft_eV": 2.21, "difference_as_percent_of_the_gap": 1.1}, "(−2/−3)": {"VASP_eV": 5.1, "dft_eV": 5.24, "difference_as_percent_of_the_gap": 1.9}}, "formation_energy_from_the_elements_in_mid_gap": {"VASP_eV": 10.15, "dft_eV": 9.93, "difference_as_percent": -2.2}, "search_by_charge": {"+1": "It found no state more than 0.05 eV lower.", "0": "It found no state more than 0.05 eV lower.", "−1": "It found no state more than 0.05 eV lower.", "−2": "It found no state more than 0.05 eV lower.", "−3": "It found no state more than 0.05 eV lower."}}, "g0w0": {"method": "Our DFT code ran G₀W₀ from r²SCAN, without spin–orbit coupling, on the host's own cell, with a k-mesh of 3×3×3, and on the defect's closed shells, with the supercell's 96 sites and one k-point. A closed shell's quasiparticle gives the level with the atoms held, and our own code corrects that for the cell's size, taking its charge as a point. VASP's energy of the relaxation that follows is added where an electron leaves, and subtracted where one arrives. A level that takes several electrons at once is the mean of its steps. These levels weren't converged in the cell's size or checked against measurements, and a d or f level can depend strongly on the functional from which G₀W₀ starts.", "host's_gap_eV": 8.12, "levels": {"(−2/−3)": {"r²SCAN's_level_as_percent_of_HSE06's_gap": 70, "doubt": "Our DFT code warned of this quasiparticle, or it mixes several of r²SCAN's orbitals.", "as_percent_of_its_gap": 83, "steps": [{"from_charge": -3, "to_charge": -2, "G₀W₀'s_level_with_the_atoms_held_eV": 5.73, "r²SCAN's_relaxation_energy_eV": 0.87, "change_in_a_larger_supercell_eV": 0.11}]}}}}, "HSE06": {"method": {"name": "HSE06 supercell at one k-point, with the atoms relaxed from where r²SCAN left them after a search in PBEsol, and corrected for its size, with r²SCAN's changes of energy in a larger supercell of 252 atoms", "program": "Our DFT code, after the semilocal runs in VASP 6.6.1, with our own scripts for the search, the relaxations and the size correction", "known_error": "As it's run here, against 45 measured levels of 3d metals on a site (19 in Si or Ge), this method was 0.18 eV off on average, or 16% of the gap (101% at worst), where guessing mid-gap is 24% off. Any that it didn't find in the gap (7) count as at its edge. That missed our pass mark, since it often mistook the change from one guest to another. As it's run here, 30 levels of 3d metals were 0.18 eV from measured ones on average, or 21% of their mean depth. Any that it didn't find in the gap (5) count as at its edge. The tests of the method as it's run here weren't blind: the calculation, and our rules for which values count, were refined after results on those cases had been seen, though nothing was fitted to them."}, "values": {"host_band_gap_eV": 7.25, "stable_charges": [1, -1, -2, -3], "transition_levels": [{"charges": "+1/-1", "above_valence_band_eV": 1.06, "below_conduction_band_eV": 6.18}, {"charges": "-1/-2", "above_valence_band_eV": 1.57, "below_conduction_band_eV": 5.68}, {"charges": "-2/-3", "above_valence_band_eV": 5.31, "below_conduction_band_eV": 1.94}], "capture_of_a_carrier": {"charge_before": -3, "captures": "hole", "zero_phonon_line_eV": 5.31, "relaxation_energy_eV": 0.96, "mean_phonon_energy_meV": 79, "huang_rhys_factor": 12.2, "classical_barrier_to_nonradiative_capture_eV": 4.9, "emission_peak_if_radiative_eV": 4.35, "emission_width_at_300_K_eV": 0.68}, "further_charges_may_be_stable": true}}, "DD-RSH-CAM": {"method": {"name": "DD-RSH-CAM supercell at one k-point, with the atoms relaxed from where r²SCAN left them after a search in PBEsol, and corrected for its size, with r²SCAN's changes of energy in a larger supercell of 252 atoms", "program": "Our DFT code, after the semilocal runs in VASP 6.6.1, with our own scripts for the search, the relaxations and the size correction", "known_error": "As it's run here, against 42 measured levels of 3d metals on a site (19 in Si or Ge), this method was 0.23 eV off on average, or 19% of the gap (89% at worst), where guessing mid-gap is 24% off. Any that it didn't find in the gap (7) count as at its edge. That missed our pass mark, since it often mistook the change from one guest to another. It gave no value for 3 more. As it's run here, 27 levels of 3d metals were 0.44 eV from measured ones on average, or 51% of their mean depth. We count that as a miss. Any that it didn't find in the gap (7) count as at its edge. It gave no value for 3 more, which may be the harder ones. The tests of the method as it's run here weren't blind: the calculation, and our rules for which values count, were refined after results on those cases had been seen, though nothing was fitted to them."}, "values": {"host_band_gap_eV": 8.89, "stable_charges": [1, -2, -3], "transition_levels": [{"charges": "+1/-2", "above_valence_band_eV": 2.09, "below_conduction_band_eV": 6.8}, {"charges": "-2/-3", "above_valence_band_eV": 7.25, "below_conduction_band_eV": 1.65}], "further_charges_may_be_stable": true}}}, "formation_energy_from_the_elements_in_mid_gap": {"about": "The guest comes from its element at 0 K, and any atom that it replaces returns to its own, so no compound limits their chemical potentials. The Fermi level is in the middle of HSE06's gap, and each method has its own lowest charge there. The elements have r²SCAN's structures and magnetic orders in each method, but for weak moments and moves worth under 0.05 eV, and any change that r²SCAN found in a larger supercell is added in each. Unless it's noted otherwise, the r²SCAN and rev-vdW-DF2 values are VASP's, shifted by our DFT code's difference from it on single points in r²SCAN. The HSE06 value comes from the same code and supercells as its levels, with no dispersion forces. The rev-vdW-DF2 value comes from single points in VASP on r²SCAN's structures and spins, at each charge within 0.5 eV of the lowest in r²SCAN. HSE06's and rev-vdW-DF2's formation energies haven't been checked against measurements. HSE06's value rests on elemental Hf, and a hybrid is poorly suited to a metal with partly filled d bands. The shift of VASP's values is 0.22 eV downwards.", "r²SCAN": {"program": "VASP, shifted towards our DFT code", "charge": -2, "energy_eV": 9.93}, "HSE06": {"program": "our DFT code", "charge": -2, "energy_eV": 9.54, "by_charge_with_fermi_level_at_valence_band_top_eV": {"+1": 13.1, "−1": 15.22, "−2": 16.79, "−3": 22.1}}, "rev-vdW-DF2": {"program": "VASP, shifted towards our DFT code", "charge": -2, "energy_eV": 9.82}, "agreement": {"on_the_sign": "they agree", "spread_eV": 0.39, "spread_as_percent_of_the_mean_size": 4}}, "explaining_quantities": {"about": "These are for the first supercell, and the charges that came out stable, except those whose energy is only an estimate. Each functional relaxes from the last one's structure, and stops once it's predicted to gain under 8 meV more (16 in r²SCAN, after its first step), so distances may be a few hundredths of an Å off its own minimum, or still the last one's. One k-point can split bonds that should be equal, by as much as 6% for a soft centre in a narrow gap, and so a splitting of that size doesn't show a real distortion. A guest's move off its site may be false too. Orbitals are Kohn–Sham ones at the supercell's one k-point, which misses the band edges, and count from that functional's own valence-band top with no correction for the cell's charge, so they aren't transition levels. The nearest atoms needn't all be bonded.", "host_band_edges_on_r²SCAN's_structure_with_the_mean_potentials_aligned": {"r²SCAN": {"valence_band_top_eV": 0.0, "conduction_band_bottom_eV": 5.95}, "HSE06": {"valence_band_top_eV": -0.82, "conduction_band_bottom_eV": 6.43}}, "host_static_permittivity_in_r²SCAN_principal_values": [11.6, 11.6, 11.6], "r²SCAN": {"moments_and_shares": "within VASP's atomic spheres", "nearest_atoms_of_the_replaced_atom_Å": {"O": [2.11, 2.11, 2.11, 2.11, 2.26, 2.26, 2.26, 2.26]}, "by_charge": {"+1": {"nearest_atoms_Å": {"O": [1.95, 2.0, 2.01, 2.06, 2.06, 2.18, 2.71], "Si": [2.65]}, "guest_off_its_site_Å": 0.43, "largest_move_of_a_host_atom_Å": 0.94, "the_cell's_moment_μB": 2, "moment_on_the_guest_μB": 0.99, "highest_filled_orbital": {"eV": 0.04, "percent_on_the_guest": 0}, "lowest_empty_orbital": {"eV": 0.88, "percent_on_the_guest": 54}}, "0": {"is_settled": false, "nearest_atoms_Å": {"O": [2.02, 2.02, 2.03, 2.03, 2.17, 2.18, 2.79], "Si": [2.68]}, "guest_off_its_site_Å": 0.38, "largest_move_of_a_host_atom_Å": 0.2, "the_cell's_moment_μB": 3, "moment_on_the_guest_μB": 0.98, "highest_filled_orbital": {"eV": 0.09, "percent_on_the_guest": 0}, "lowest_empty_orbital": {"eV": 0.15, "percent_on_the_guest": 0}}, "-1": {"nearest_atoms_Å": {"O": [2.02, 2.02, 2.04, 2.05, 2.17, 2.18, 2.78], "Si": [2.69]}, "guest_off_its_site_Å": 0.37, "largest_move_of_a_host_atom_Å": 0.2, "the_cell's_moment_μB": 2, "moment_on_the_guest_μB": 0.98, "highest_filled_orbital": {"eV": 0.26, "percent_on_the_guest": 0}, "lowest_empty_orbital": {"eV": 0.84, "percent_on_the_guest": 50}}, "-2": {"nearest_atoms_Å": {"O": [2.06, 2.06, 2.11, 2.11, 2.41, 2.41, 2.54, 2.54]}, "guest_off_its_site_Å": 0.07, "largest_move_of_a_host_atom_Å": 0.22, "the_cell's_moment_μB": 1, "moment_on_the_guest_μB": 0.77, "highest_filled_orbital": {"eV": 0.94, "percent_on_the_guest": 76}, "lowest_empty_orbital": {"eV": 2.22, "percent_on_the_guest": 80}}, "-3": {"nearest_atoms_Å": {"O": [2.17, 2.17, 2.18, 2.19, 2.52, 2.53, 2.53, 2.53]}, "guest_off_its_site_Å": 0.01, "largest_move_of_a_host_atom_Å": 0.27, "the_cell's_moment_μB": 0, "highest_filled_orbital": {"eV": 4.94, "percent_on_the_guest": 92}, "lowest_empty_orbital": {"eV": 5.95, "percent_on_the_guest": 0}}}}, "HSE06": {"moments_and_shares": "Hirshfeld's and Voronoi's, in our DFT code", "nearest_atoms_of_the_replaced_atom_Å": {"O": [2.12, 2.12, 2.12, 2.12, 2.26, 2.26, 2.26, 2.26]}, "by_charge": {"+1": {"nearest_atoms_Å": {"O": [1.91, 1.98, 2.0, 2.02, 2.04, 2.21, 2.71], "Si": [2.62]}, "guest_off_its_site_Å": 0.45, "largest_move_of_a_host_atom_Å": 0.97, "the_cell's_moment_μB": 2, "moment_on_the_guest_μB": 1.11, "highest_filled_orbital": {"eV": 0.04, "percent_on_the_guest": 0}, "lowest_empty_orbital": {"eV": 2.22, "percent_on_the_guest": 51}}, "-1": {"nearest_atoms_Å": {"O": [1.99, 1.99, 2.0, 2.0, 2.18, 2.19, 2.79], "Si": [2.66]}, "guest_off_its_site_Å": 0.4, "largest_move_of_a_host_atom_Å": 0.19, "the_cell's_moment_μB": 2, "moment_on_the_guest_μB": 1.1, "highest_filled_orbital": {"eV": 0.3, "percent_on_the_guest": 0}, "lowest_empty_orbital": {"eV": 2.11, "percent_on_the_guest": 48}}, "-2": {"nearest_atoms_Å": {"O": [2.06, 2.07, 2.11, 2.11, 2.39, 2.39, 2.52, 2.52]}, "guest_off_its_site_Å": 0.07, "largest_move_of_a_host_atom_Å": 0.2, "the_cell's_moment_μB": 1, "moment_on_the_guest_μB": 0.84, "highest_filled_orbital": {"eV": 0.34, "percent_on_the_guest": 15}, "lowest_empty_orbital": {"eV": 4.57, "percent_on_the_guest": 82}}, "-3": {"nearest_atoms_Å": {"O": [2.18, 2.19, 2.19, 2.2, 2.51, 2.52, 2.52, 2.52]}, "guest_off_its_site_Å": 0.01, "largest_move_of_a_host_atom_Å": 0.26, "the_cell's_moment_μB": 0, "highest_filled_orbital": {"eV": 4.35, "percent_on_the_guest": 88}, "lowest_empty_orbital": {"eV": 7.23, "percent_on_the_guest": 0}}}}, "DD-RSH-CAM": {"moments_and_shares": "Hirshfeld's and Voronoi's, in our DFT code", "nearest_atoms_of_the_replaced_atom_Å": {"O": [2.13, 2.13, 2.13, 2.13, 2.26, 2.26, 2.26, 2.26]}, "by_charge": {"+1": {"nearest_atoms_Å": {"O": [1.89, 1.98, 1.98, 2.0, 2.03, 2.2, 2.72], "Si": [2.61]}, "guest_off_its_site_Å": 0.47, "largest_move_of_a_host_atom_Å": 1.02, "the_cell's_moment_μB": 2, "moment_on_the_guest_μB": 1.39, "highest_filled_orbital": {"eV": 0.05, "percent_on_the_guest": 0}, "lowest_empty_orbital": {"eV": 4.6, "percent_on_the_guest": 63}}, "-2": {"nearest_atoms_Å": {"O": [2.1, 2.1, 2.14, 2.14, 2.38, 2.39, 2.5, 2.5]}, "guest_off_its_site_Å": 0.06, "largest_move_of_a_host_atom_Å": 0.19, "the_cell's_moment_μB": 1, "moment_on_the_guest_μB": 0.93, "highest_filled_orbital": {"eV": 0.23, "percent_on_the_guest": 1}, "lowest_empty_orbital": {"eV": 8.88, "percent_on_the_guest": 1}}, "-3": {"nearest_atoms_Å": {"O": [2.21, 2.22, 2.22, 2.22, 2.5, 2.51, 2.51, 2.51]}, "guest_off_its_site_Å": 0.0, "largest_move_of_a_host_atom_Å": 0.25, "the_cell's_moment_μB": 0, "highest_filled_orbital": {"eV": 3.31, "percent_on_the_guest": 85}, "lowest_empty_orbital": {"eV": 8.86, "percent_on_the_guest": 0}}}}}, "structure": {"host": {"relaxed_in": "r²SCAN", "relaxed_by": "our DFT code", "origin_choice": 2, "cell": {"a": 6.581, "c": 5.971}, "sites": [["Hf", "4a", 0, 0.75, 0.125], ["Si", "4b", 0, 0.25, 0.375], ["O", "16h", 0, 0.0654, 0.1948]], "starting_structure": "a measured one from the Crystallography Open Database"}, "defect_in_r²SCAN": {"supercell_vectors_Å": [[6.581, -6.581, 5.971], [6.581, 6.581, 5.971], [-6.581, -6.581, 5.971]], "the_16_nearest_atoms_from_the_guest_by_charge_Å": {"+1": [["O", -1.05, 0.01, 1.64], ["O", 0.17, -2.0, 0.01], ["O", -1.87, 0.05, -0.74], ["O", 1.42, 0.01, 1.49], ["O", 0.11, 2.06, -0.02], ["O", 1.63, 0.42, -1.39], ["Si", 0.25, 0.01, 2.63], ["O", 0.73, 1.11, -2.36], ["O", 0.08, -1.38, -2.5], ["Hf", -3.12, 0.04, 1.11], ["Si", 0.18, -3.22, 1.1], ["Si", 0.15, 3.27, 1.09], ["Si", 0.25, -0.15, -3.45], ["Si", -3.05, 0.02, -1.86], ["Hf", 3.54, 0.03, 1.23], ["O", -3.11, -2.04, 0.69]], "0, not settled": [["O", 2.02, 0.01, -0.01], ["O", -2.02, 0.01, -0.01], ["O", 0.0, -1.22, -1.62], ["O", 0.0, 1.24, -1.61], ["O", 0.0, -2.04, 0.74], ["O", 0.0, 2.05, 0.75], ["Si", 0.0, 0.01, -2.68], ["O", -1.3, 0.0, 2.47], ["O", 1.31, 0.0, 2.47], ["Si", 0.0, 0.01, 3.39], ["Si", 3.24, 0.01, -1.1], ["Si", -3.24, 0.01, -1.1], ["Hf", 0.0, -3.29, -1.08], ["Hf", 0.0, 3.31, -1.09], ["Si", 0.0, -3.22, 1.86], ["Si", 0.0, 3.24, 1.86]], "-1": [["O", 2.02, 0.0, -0.04], ["O", -2.02, 0.0, -0.04], ["O", 0.0, -1.23, -1.63], ["O", 0.0, 1.23, -1.63], ["O", 0.0, -2.05, 0.72], ["O", 0.0, 2.06, 0.72], ["Si", 0.0, 0.0, -2.69], ["O", -1.31, 0.0, 2.45], ["O", 1.31, 0.0, 2.45], ["Si", 0.0, 0.0, 3.35], ["Si", 3.24, 0.0, -1.12], ["Si", -3.24, 0.0, -1.12], ["Hf", 0.0, -3.3, -1.1], ["Hf", 0.0, 3.3, -1.1], ["Si", 0.0, -3.22, 1.84], ["Si", 0.0, 3.23, 1.84]], "-2": [["O", 2.04, 0.0, -0.3], ["O", -2.04, 0.0, -0.3], ["O", 0.0, 2.07, 0.42], ["O", 0.0, -2.07, 0.42], ["O", 0.0, 1.3, -2.03], ["O", 0.0, -1.3, -2.03], ["O", -1.31, 0.0, 2.17], ["O", 1.31, 0.0, 2.17], ["Si", 0.0, 0.0, -2.95], ["Si", 0.0, 0.0, 3.07], ["Si", 3.23, 0.0, -1.4], ["Si", -3.23, 0.0, -1.4], ["Hf", 0.0, 3.23, -1.42], ["Hf", 0.0, -3.24, -1.42], ["Hf", 3.23, 0.0, 1.55], ["Hf", -3.23, 0.0, 1.55]], "-3": [["O", 0.0, 2.13, 0.37], ["O", 2.14, -0.01, -0.36], ["O", -2.15, -0.01, -0.36], ["O", 0.0, -2.16, 0.37], ["O", 0.0, 1.33, -2.14], ["O", 0.0, -1.35, -2.14], ["O", 1.34, -0.01, 2.15], ["O", -1.34, -0.01, 2.15], ["Si", 0.0, -0.01, -3.0], ["Si", 0.0, -0.01, 3.01], ["Hf", 0.0, 3.2, -1.45], ["Hf", 3.21, -0.01, 1.46], ["Hf", -3.22, -0.01, 1.47], ["Hf", 0.0, -3.23, -1.45], ["Si", 0.0, 3.28, 1.48], ["Si", 3.29, -0.01, -1.47]]}}}, "notes": {"on all the methods": ["Charges from +1 to −3 were calculated, in a supercell of 96 atoms whose images lie 11.1 Å apart. There, at one mean-value k-point, away from Γ, VASP relaxed 65 defect structures with PBEsol, and then, with r²SCAN, the best at each charge that the defect held. A relaxation stops, often at its first step in the second functional, once it is predicted to gain under 4 meV more in the first or 8 meV in the second (16 after its first step), and that gain is counted. One that runs out of steps may have up to 50 meV left. The size correction (after Kumagai and Oba) uses a static permittivity of 11.6. Of the structures in PBEsol, 36 began from random distortions, at charges of +1, 0, −1, −2 and −3, and eleven of these came to no usable end. Where PBEsol left other forms near the best there, the lowest few were relaxed in r²SCAN too. Last, two in PBEsol began from the best structure of a nearby charge. That stage found no clearly lower state that is counted.", "The search didn't go past a charge of +1, at which two O are bonded to each other. Such a state can often take a further hole, so a higher charge may be stable.", "Only the nearest neighbours are listed, so longer bonds may be left out.", "Every value leaves out spin–orbit coupling, which in r²SCAN hardly changes the host's gap.", "The host was relaxed with its symmetry kept. On a coarser k-mesh that both codes took, VASP's gap with the supercell's PAW files differs from our DFT code's in HSE06 by −0.108 eV (−1.5%), and in DD-RSH-CAM by −0.195 eV (−2.2%). The conduction-band bottom is set by our DFT code's gap, so depths below it from VASP's cells would change by as much against VASP's own.", "DD-RSH-CAM's share of exact exchange comes from the electronic permittivity in r²SCAN, and wasn't made self-consistent. Fitted to the screening in the random-phase approximation on r²SCAN's bands, its inverse range is 1.49 Å⁻¹.", "The search can still miss a lower structure. In 91 settled defects of a random sample, twelve further random starting structures at each charge that they held lowered the least energy at some Fermi level by over 0.1 eV in 11, in r²SCAN's first supercell. The median of those falls was 0.4 eV (17% of the gap), and the largest 1.9 eV. Counting unstable charges too, 27 of 424 states fell by over 0.1 eV. This record's values include no such further random structures.", "To scale any error here, 0.1 eV is 1.4% of this crystal's gap in HSE06. The tests and other runs of ours that the methods' notes cite mostly used earlier builds of the programs."], "on r²SCAN": ["Aligned by the mean electrostatic potential, HSE06's valence-band top lies 0.82 eV below r²SCAN's, and its conduction-band bottom 0.48 eV above r²SCAN's, whose gap is 5.95 eV with the supercell's settings. Unless it is said below, a deep level stays put while those edges move, so its depth changes by that edge's shift.", "With r²SCAN, VASP also relaxed the states that are stable or nearly so in a larger supercell, of 252 atoms whose images lie 14.5 Å apart, and corrected them likewise. That changed their energies by −0.04 eV at +1, −0.03 eV at 0, −0.03 eV at −1, 0.00 eV at −2 and +0.10 eV at −3. The results include those changes, while the structures and the relaxation that follows a capture are the first cell's. Any other charge takes the change of the nearest one that was repeated. Counting from the valence-band top, the first cell alone gave (+1/0) at 0.63 eV; (0/−1) at 1.16 eV; (−1/−2) at 2.10 eV; (−2/−3) at 5.00 eV. Not all of that is settled. A still larger cell might move (−2/−3) by up to as much again, either way.", "At a charge of −3, it has 8 O at 2.17 to 2.53 Å, where Hf had 8 O at 2.12 to 2.26 Å. At a charge of −2, with one unpaired electron and 77% of the atoms' spin on one Cu, it has 6 O at 2.06 to 2.41 Å, where Hf had 8 O at 2.12 to 2.26 Å (of which 2 O are now 2.54 Å away). At a charge of −1, with two unpaired electrons and 51% of the atoms' spin on one Cu, it has 6 O at 2.02 to 2.18 Å, where Hf had 8 O at 2.12 to 2.26 Å (of which 2 O are now 2.78 Å away), and lies 0.4 Å off the site. At a charge of 0, with three unpaired electrons and 34% of the atoms' spin on one Cu, it has 6 O at 2.02 to 2.18 Å, where Hf had 8 O at 2.12 to 2.26 Å (of which 2 O are now 2.79 Å away), and lies 0.4 Å off the site. At a charge of +1, with two unpaired electrons and 51% of the atoms' spin on one Cu, it has 6 O at 1.95 to 2.18 Å, where Hf had 8 O at 2.12 to 2.26 Å (of which 2 O are now 2.71 to 2.85 Å away), and lies 0.4 Å off the site, and one O atom has moved 0.9 Å off its site, and two O have formed a bond of 1.50 Å.", "At a charge of −3 the defect can capture a hole from the valence-band top, which frees 5.10 eV. The atoms then move, by 1.5 amu^½ Å in mass-weighted distance, and give 0.87 eV to phonons, so the emission peaks at 4.24 eV. Of that relaxation, 0.33 eV is the correction for the cell's size, mostly for the ions' polarisation beyond it. The motion and its forces are only those within the cell. By the forces that set off that motion, the phonons' mean energy is 79 meV, and so the Huang–Rhys factor is 11. That makes the band 0.62 eV wide at half its height in the cold, and 0.65 eV at 300 K. The two states' parabolas cross 5.2 eV up, which is the classical barrier to capture without light. Any error in HSE06's gap passes into these energies. Stiff modes rule the phonons' mean energy, so the Huang–Rhys factor is a lower bound. This isn't the light of a transition within Cu's own d or f shells, which wasn't calculated. The hole is taken from its band's edge, though by this method it first traps itself in this crystal, by 0.36 eV, which would lower the zero-phonon line by as much. In our tests of an earlier version of this method in GaN, emission peaks were 0.15 to 0.9 eV too low, or 4 to 26% of its gap.", "At a charge of +1 and −1 at least one starting structure didn't settle, or moved atoms too far out for this cell, and is left out. Where Cu has a partly filled d or f shell, its levels are less sure, since r²SCAN misplaces such a shell.", "These numbers aren't settled, and are only for information. With the Fermi level at the valence-band top, the formation energy came out at 4.90 eV at a charge of 0. Counted from the valence-band top, the runs put the level (+1/0) at 0.65 eV and the level (0/−1) at 1.16 eV.", "O₂ is taken as no richer than at 1000 K and 1 bar, and all else is at 0 K. With the Fermi level less than 3.15 eV below the conduction-band bottom its energy is below zero, so it would form until it had pushed the Fermi level back.", "The energy at a charge of 0 and the levels beside it aren't settled, since they turn on whether one of its orbitals shifts with a band edge from r²SCAN to HSE06. The size correction reaches 1.5 eV in the first supercell, so the energy at a charge of −3 is less sure. HSE06 often makes so wide a gap too narrow, by a few tenths of an eV or, in the widest, by over 2 eV, so levels may lie further from one edge or both than is given, and one just inside the true gap may be missed. The edges' error also passes into the formation energies of charged states, and of those with a shallow or localised carrier.", "The chemical potentials rest on energies at 0 K in r²SCAN, by our DFT code, of the elements, the host and any competing phases, each relaxed within its symmetry and searched for lower magnetic states in small cells. Those phases were picked from lists of known and predicted crystals by earlier calculations and learned potentials' estimates, so one may have been missed. Unmeasured cells that seem to be only the host with a little of the guest weren't counted."], "on HSE06": ["Our DFT code then relaxed the perfect cell and five of the defect's structures in HSE06, on the same lattice. The perfect cell's atoms moved by up to 0.01 Å, which gained 0.07 eV, and the defect's structures were given the same moves beforehand. The valence-band top and the gap of 7.24 eV are HSE06's by our DFT code for the crystal's own cell, whose atoms were relaxed likewise, but on a k-mesh and with its symmetry kept. That hardly changed the gap.", "At each structure's end our DFT code searched for a lower electronic state, with the net spin free. The atoms were held in that search, so it can miss a state that is lower only once they have moved. For the states that count it found none more than 0.03 eV lower.", "With r²SCAN, VASP also relaxed the states that are stable or nearly so in a larger supercell, of 252 atoms whose images lie 14.5 Å apart, and corrected them likewise. That changed their energies by −0.04 eV at +1, −0.03 eV at 0, −0.03 eV at −1, 0.00 eV at −2 and +0.10 eV at −3. HSE06 wasn't run in that cell, and its energies at those charges are given the same changes. A still larger cell might move a level by up to as much again, either way. Any other charge takes the change of the nearest one that was repeated.", "As the Fermi level rises through the gap, the defect's charge goes from +1 to −1, then −2, then −3. (+1/−1) lies 1.06 eV above the valence-band top and 6.18 eV below the conduction-band bottom. It takes more than one electron at once (negative U), and there the charge 0 lies 0.20 eV higher. (−1/−2) lies 1.57 eV above the valence-band top and 5.68 eV below the conduction-band bottom. (−2/−3) lies 5.31 eV above the valence-band top and 1.94 eV below the conduction-band bottom.", "Counting from the valence-band top, the study from r²SCAN's energies, in the same gap, has (+1/0) at 0.65 eV; (0/−1) at 1.16 eV; (−1/−2) at 2.13 eV; (−2/−3) at 5.10 eV. Not all of that study's levels are settled.", "At a charge of −3, it has 8 O at 2.18 to 2.52 Å, where Hf had 8 O at 2.12 to 2.26 Å. At a charge of −2, with one unpaired electron and 84% of the atoms' spin on one Cu, it has 6 O at 2.06 to 2.39 Å, where Hf had 8 O at 2.12 to 2.26 Å (of which 2 O are now 2.52 Å away). At a charge of −1, with two unpaired electrons and 55% of the atoms' spin on one Cu, it has 6 O at 1.99 to 2.19 Å, where Hf had 8 O at 2.12 to 2.26 Å (of which 2 O are now 2.79 Å away), and lies 0.4 Å off the site. At a charge of +1, with two unpaired electrons and 56% of the atoms' spin on one Cu, it has 6 O at 1.91 to 2.21 Å, where Hf had 8 O at 2.12 to 2.26 Å (of which 2 O are now 2.71 to 2.88 Å away), and lies 0.5 Å off the site, and one O atom has moved 1.0 Å off its site, and two O have formed a bond of 1.45 Å.", "The defect's own relaxation in HSE06 gained 0.07 eV at +1, 0.11 eV at 0, 0.04 eV at −1, 0.02 eV at −2 and 0.02 eV at −3.", "At a charge of −3 the defect can capture a hole from the valence-band top, which frees 5.31 eV. The atoms then move, by 1.7 amu^½ Å in mass-weighted distance, and give 0.96 eV to phonons, so the emission peaks at 4.35 eV. Of that relaxation, 0.36 eV is the correction for the cell's size, mostly for the ions' polarisation beyond it. The motion and its forces are only those within the cell. By the forces that set off that motion, the phonons' mean energy is 79 meV, and so the Huang–Rhys factor is 12. That makes the band 0.65 eV wide at half its height in the cold, and 0.68 eV at 300 K. The two states' parabolas cross 4.9 eV up, which is the classical barrier to capture without light. Any error in HSE06's gap passes into these energies. Stiff modes rule the phonons' mean energy, so the Huang–Rhys factor is a lower bound. This isn't the light of a transition within Cu's own d or f shells, which wasn't calculated. This hybrid's light, as it's calculated here, wasn't checked against measurement.", "At a charge of +1 and −1 at least one starting structure didn't settle, or moved atoms too far out for this cell, and is left out. Where Cu has a partly filled d or f shell, its levels are less sure, since its starting structures and spins come from semilocal functionals, and a hybrid too can misplace such a shell.", "HSE06 often makes so wide a gap too narrow, by a few tenths of an eV or, in the widest, by over 2 eV, so levels may lie further from one edge or both than is given, and one just inside the true gap may be missed."], "on DD-RSH-CAM": ["Our DFT code then relaxed the perfect cell and five of the defect's structures in DD-RSH-CAM, on the same lattice. The perfect cell's atoms moved by up to 0.01 Å, which gained 0.30 eV, and the defect's structures were given the same moves beforehand. The valence-band top and the gap of 8.89 eV are DD-RSH-CAM's by our DFT code for the crystal's own cell, whose atoms were relaxed likewise, but on a k-mesh and with its symmetry kept. That narrowed the gap by 0.03 eV. DD-RSH-CAM's share of exact exchange falls from 100% at short range to 27% at long range, which is the inverse of the crystal's electronic permittivity, and is half way between at 0.3 Å. Where a band edge is made of d levels whose shell isn't full, DD-RSH-CAM's gap can be far too wide: by 1 to 3 eV in the monoxides from MnO to NiO (Liu et al., 2020, J. Phys.: Condens. Matter 32, 015502). In our tests it is 0.7 eV too wide in TiO₂, whose shell is empty, and in LiCoO₂, whose cobalt has no moment, it is 6.5 eV where HSE06 gives 4.2.", "At each structure's end our DFT code searched for a lower electronic state, with the net spin free. The atoms were held in that search, so it can miss a state that is lower only once they have moved. For the states that count it found none more than 0.03 eV lower.", "With r²SCAN, VASP also relaxed the states that are stable or nearly so in a larger supercell, of 252 atoms whose images lie 14.5 Å apart, and corrected them likewise. That changed their energies by −0.04 eV at +1, −0.03 eV at 0, −0.03 eV at −1, 0.00 eV at −2 and +0.10 eV at −3. DD-RSH-CAM wasn't run in that cell, and its energies at those charges are given the same changes. A still larger cell might move a level by up to as much again, either way. Any other charge takes the change of the nearest one that was repeated.", "As the Fermi level rises through the gap, the defect's charge goes from +1 to −2, then −3. (+1/−2) lies 2.09 eV above the valence-band top and 6.80 eV below the conduction-band bottom. It takes more than one electron at once (negative U), and there the charge 0 lies 0.10 eV higher and −1 lies 0.12 eV higher. (−2/−3) lies 7.25 eV above the valence-band top and 1.65 eV below the conduction-band bottom.", "Counting from the valence-band top, the study from r²SCAN's energies, in HSE06's gap of 7.2 eV, has (+1/0) at 0.65 eV; (0/−1) at 1.16 eV; (−1/−2) at 2.13 eV; (−2/−3) at 5.10 eV. That puts (+1/0) 6.60 eV, (0/−1) 6.09 eV, (−1/−2) 5.11 eV and (−2/−3) 2.14 eV below HSE06's conduction-band bottom. Not all of that study's levels are settled.", "At a charge of −3, it has 8 O at 2.21 to 2.51 Å, where Hf had 8 O at 2.13 to 2.26 Å. At a charge of −2, with one unpaired electron and 92% of the atoms' spin on one Cu, it has 8 O at 2.10 to 2.50 Å, where Hf had 8 O at 2.13 to 2.26 Å. At a charge of +1, with two unpaired electrons and 69% of the atoms' spin on one Cu, it has 6 O at 1.89 to 2.20 Å, where Hf had 8 O at 2.13 to 2.26 Å (of which 2 O are now 2.72 to 2.92 Å away), and lies 0.5 Å off the site, and one O atom has moved 1.0 Å off its site, and two O have formed a bond of 1.43 Å.", "The defect's own relaxation in DD-RSH-CAM gained 0.20 eV at +1, 0.55 eV at 0, 0.09 eV at −1, 0.02 eV at −2 and 0.04 eV at −3.", "The following capture's numbers are only for information, and aren't settled, since one of its two states isn't counted as stable. At a charge of +1 the defect can capture an electron from the conduction-band bottom, which frees 6.70 eV. Of that relaxation, 0.34 eV is the correction for the cell's size, mostly for the ions' polarisation beyond it. The motion and its forces are only those within the cell. By the forces that set off that motion, the phonons' mean energy is 91 meV, and so the Huang–Rhys factor is 57. That makes the band 1.61 eV wide at half its height in the cold, and 1.66 eV at 300 K. The two states' parabolas cross 0.11 eV up, which is the classical barrier to capture without light. Any error in DD-RSH-CAM's gap passes into these energies. This capture is at the level (+1/0), 2.20 eV above the valence-band top and 6.70 eV below the conduction-band bottom. That isn't among the levels above, since the state at a charge of 0 misses being stable by 0.10 eV where it comes nearest. In that state, with three unpaired electrons and 73% of the atoms' spin on one Cu and one O, it has 6 O at 1.93 to 2.21 Å, where Hf had 8 O at 2.13 to 2.26 Å (of which 2 O are now 2.74 to 2.94 Å away), and lies 0.5 Å off the site.", "At a charge of +1 and −1 at least one starting structure didn't settle, or moved atoms too far out for this cell, and is left out. Where Cu has a partly filled d or f shell, its levels are less sure, since its starting structures and spins come from semilocal functionals, and a hybrid too can misplace such a shell."]}, "run_times": ["HSE06 single point, with a search for lower states, in our DFT code, 2 runs (96 atoms): 658 to 967 s each on 8 vCPUs (AMD EPYC, Intel Xeon).", "HSE06 relaxation, with a search for lower states, in our DFT code, 6 runs (96 atoms): 410 to 4,576 s each on 8 vCPUs (AMD EPYC, Intel Xeon).", "HSE06 band edges of the host in our DFT code (12 atoms): 18 s on 16 vCPUs (AMD EPYC).", "HSE06 relaxation of the host's own cell in our DFT code (12 atoms): 39 s on 8 vCPUs (AMD EPYC).", "HSE06 band edges of the host in our DFT code (12 atoms): 88 s on 8 vCPUs (Intel Xeon).", "DD-RSH-CAM single point, with a search for lower states, in our DFT code, 2 runs (96 atoms): 839 to 3,528 s each on 8 vCPUs (AMD EPYC, Intel Xeon).", "DD-RSH-CAM relaxation, with a search for lower states, in our DFT code, 7 runs (96 atoms): 620 to 15,143 s each on 8 vCPUs (AMD EPYC, Intel Xeon).", "DD-RSH-CAM band edges of the host in our DFT code (12 atoms): 33 s on 16 vCPUs (AMD EPYC).", "DD-RSH-CAM relaxation of the host's own cell in our DFT code (12 atoms): 637 s on 8 vCPUs (Intel Xeon).", "DD-RSH-CAM band edges of the host in our DFT code (12 atoms): 148 s on 8 vCPUs (Intel Xeon).", "HSE06 single point of a reference in our DFT code, 2 runs (1 to 2 atoms): 38 to 61 s each on 8 vCPUs (AMD EPYC).", "r²SCAN single point, with a search for lower states, in our DFT code, 6 runs (96 atoms): 58 to 273 s each on 8 vCPUs (AMD EPYC, Intel Xeon).", "r²SCAN single point of a reference in our DFT code, 2 runs (1 to 2 atoms): 4 to 7 s each on 8 vCPUs (AMD EPYC).", "G₀W₀ of the host in our DFT code (12 atoms): 10 s on 16 vCPUs (AMD EPYC).", "G₀W₀ of a doped supercell in our DFT code (96 atoms): 91 s on 16 vCPUs (AMD EPYC)."]}